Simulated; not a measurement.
{"formula": "SnTe3O8", "space_group": "Ia-3", "property": "electronic permittivity and Born charges", "method": {"name": "HSE06 perturbation theory, with the ions held, on the structure from r²SCAN", "program": "dft", "known_error": "In our tests of HSE06 on 19 crystals without moments, the electronic permittivity was typically 2% from the measured one, and at worst 35% too low."}, "notes": ["The indices and the reflectance, at normal incidence, hold well below the gap and above the vibrations, and the polarisability is by Clausius and Mossotti's relation.", "Tensors have x along a and y in the plane of a and b, and a Born tensor is that of the atom at its site's listed position, with a row for each direction of the field. An element's sites are numbered in the structure's order.", "The structure's stability wasn't tested in HSE06.", "The values leave out spin–orbit coupling.", "The remaining notes are on the crystal's structure and ground state.", "The gap in r²SCAN is typically 20 to 30% too narrow, by our tests."], "values": {"electronic_permittivity": 4.04, "refractive_index": 2.01, "principal_refractive_indices": [2.009, 2.009, 2.009], "birefringence": 0.0, "reflectance_below_the_gap": 0.112, "electronic_polarisability_Å3_per_formula_unit": 21.4, "electronic_permittivity_tensor": [[4.04, 0, 0], [0, 4.04, 0], [0, 0, 4.04]], "born_charges_e": [{"site": "Sn", "mean": 4.79, "tensor": [[4.79, 0.72, -0.12], [-0.12, 4.79, 0.72], [0.72, -0.12, 4.79]]}, {"site": "Te", "mean": 4.22, "tensor": [[2.7, 0, 0], [0, 5.16, -1.09], [0, -1.98, 4.79]]}, {"site": "O1", "mean": -2.65, "tensor": [[-2.65, 0.32, 1.41], [1.41, -2.65, 0.32], [0.32, 1.41, -2.65]]}, {"site": "O2", "mean": -2.02, "tensor": [[-1.76, 0.05, 0.34], [-0.21, -2.63, -1.15], [0.14, -0.63, -1.69]]}]}, "structure": {"cell": {"a": 11.256}, "sites": [["Sn", "8a", 0, 0, 0], ["Te", "24d", 0.2024, 0, 0.25], ["O", "16c", 0.1662, 0.1662, 0.1662], ["O", "48e", 0.0674, 0.1391, 0.5966]], "relaxed_in": "r²SCAN", "starting_structure": "a measured one from the Crystallography Open Database"}, "ground_state": {"method": "r²SCAN", "program": "dft", "energy_above_hull_meV_per_atom": 0, "magnetic_order": "none"}, "run_times": {"this_property": ["HSE06 single point (48 atoms, 2×2×2 k-mesh): 38 s on 16 vCPUs (AMD EPYC).", "HSE06 DFPT permittivity and Born charges with their ground state (48 atoms, 2×2×2 k-mesh): 6.1 min on 32 vCPUs (AMD EPYC).", "Together these used 3.4 vCPU-hours."]}}